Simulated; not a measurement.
{"formula": "Li2O", "space_group": "Fm-3m", "property": "surface energy and band edges", "of": {"face": "(1 1 1)", "termination": "Li, with O at 0.66 Å beneath it as cut"}, "method": {"name": "r²SCAN on a slab, with HSE06 for the band edges that are marked so", "program": "dft", "known_error": "In our tests on ten faces, ionisation energies were on average 0.4 eV off in HSE06 and 0.8 in r²SCAN, and up to 1.1 and 1.7 too low (MgO), and seven faces' affinities 0.3 and 0.4 eV off on average, and up to 0.9 and 1.2; the surface energy is untested."}, "notes": ["The cut breaks 22.1 Li–O (1.98 Å) bonds per nm², for the two new faces together.", "The slab is bare and stoichiometric. A learned potential (PET-OMat) chose its cut and starting positions, from which r²SCAN relaxed it, with its middle held. A reconstruction may have been missed.", "The remaining notes are on the crystal's structure and ground state.", "The gap in r²SCAN is typically 20 to 30% too narrow, by our tests."], "values": {"surface_energy_J_per_m2": 0.66, "ionisation_energy_eV": 4.12, "electron_affinity_eV": -1.65, "ionisation_energy_hse06_eV": 4.78, "electron_affinity_hse06_eV": -1.88, "tensile_surface_stress_averaged_over_directions_N_per_m": 1.7, "outer_atoms_move_out_from_slab_middle_A": {"Li": -0.03}}, "structure": {"cell": {"a": 4.573}, "sites": [["Li", "8c", 0.25, 0.25, 0.25], ["O", "4a", 0, 0, 0]], "relaxed_in": "r²SCAN", "starting_structure": "a measured one from the Crystallography Open Database", "slab": {"atoms": 24, "thickness_A": 21.1, "surface_cell": {"a": 3.23, "b": 3.23, "gamma": 120.0}}}, "ground_state": {"method": "r²SCAN", "program": "dft", "energy_above_hull_meV_per_atom": 0, "magnetic_order": "none"}, "notes_on_the_results": {"notes": ["The slab's lowest empty level lies 2.3 eV below the crystal's conduction band. It isn't counted as a state of the face, since it is bound by under 0.7 eV, if at all, and so probably spreads into the vacuum."]}, "run_times": {"this_property": ["The learned potential PET-OMat, first guess at the structure, which DFT may not use (3 atoms): 10 s on 4 vCPUs (AMD EPYC).", "The learned potential PET-OMat, screening and relaxations of candidate slabs, 3 runs (at most 128 atoms): from 28 s to 54 s (both of those: 1 face) on 16 vCPUs, summing to 2.2 min.", "r²SCAN relaxation in a fixed cell, 2 runs (25 k-points, cell with vacuum): 5 s (24 atoms, 2 steps) and 7 s (18 atoms, 4 steps) on 4 vCPUs (AMD EPYC).", "r²SCAN relaxation in a fixed cell, 6 runs (cell with vacuum): from 14 s (30 atoms, 20 k-points, 3 steps) to 51 s (84 atoms, 10 k-points, 3 steps) on 16 vCPUs (AMD EPYC), summing to 2.8 min.", "r²SCAN single point, 12 runs: from 1 s (3 atoms, 490 k-points) to 40 s (60 atoms, 8 k-points, cell with vacuum) on 4 vCPUs, summing to 1.7 min.", "r²SCAN single point, 4 runs (21 k-points, cell with vacuum): from 6 s (30 atoms) to 27 s (84 atoms) on 16 vCPUs (AMD EPYC), summing to 68 s.", "r²SCAN single point with band energies, 3 runs: from 1 s (3 atoms, 6×6×6 k-mesh, bands at 1 k-point) to 6 s (24 atoms, 49 k-points, bands at 19 k-points, cell with vacuum) on 4 vCPUs (AMD EPYC), summing to 8 s.", "r²SCAN single point with band energies, 3 runs (cell with vacuum): from 23 s (45 atoms, 21 k-points, bands at 31 k-points) to 43 s (84 atoms, 21 k-points, bands at 23 k-points) on 16 vCPUs, summing to 96 s.", "HSE06 single point with band energies (3 atoms, 6×6×6 k-mesh, bands at 1 k-point): 9 s on 16 vCPUs (Intel Xeon).", "HSE06 single point, 4 runs (cell with vacuum): from 9 s (18 atoms, 16 k-points) to 2.4 min (60 atoms, 8 k-points) on 16 vCPUs, summing to 5.1 min.", "Together these used 3.6 vCPU-hours.", "These runs were for 4 cuts of its faces together."]}}